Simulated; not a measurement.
{"formula": "Sr2LaF8", "space_group": "Immm", "property": "magnetic ground state among collinear orders", "method": {"name": "r²SCAN", "program": "dft", "known_error": "On insulators without a U in our tests, it told rightly whether a magnet has a net moment or is an antiferromagnet in 124 of 135, missed measured ordered moments by 0.4 μB on average, and gave an order to 9 of 22 that really have none. Its competing phases and elements may have used one too. Put on one zero, their energies agreed within 0.13 meV per atom in nine of ten, but about one magnetic run in fifty ended in another state."}, "notes": ["The moments are spins alone, and a site's is that within a sphere whose radius is about 0.4 of its atom's shortest bond.", "A label such as F1 counts that element's sites, in the structure's order.", "Where the moments lie on non-metals, the gap in r²SCAN can be far narrower than a hybrid functional's."], "caution": "Some of these results are doubtful; see the notes after them.", "values": {"magnetic_order": "ferromagnetic", "kind_of_order_is_decided_in_this_method": false, "net_moment_μB_per_formula_unit": 1.0, "magnetisation_T": 0.076, "site_moments_μB": {"F1": 0.42, "F2": 0.08}, "list_of_orders": [{"order": "parallel spins", "energy_meV_per_magnetic_atom": 0}, {"order": "spins opposed in none of the F1–F1 pairs at 4.08 Å, none at 4.12 Å and all at 6.53 Å", "energy_meV_per_magnetic_atom": 0.0}, {"order": "spins opposed in all of the F1–F1 pairs at 4.08 Å, none at 4.12 Å and half at 6.53 Å", "energy_meV_per_magnetic_atom": 0.1}, {"order": "spins opposed in all of the F1–F1 pairs at 4.08 Å, all at 4.12 Å and half at 6.53 Å", "energy_meV_per_magnetic_atom": 1.3}]}, "structure": {"cell": {"a": 4.076, "b": 6.133, "c": 12.227}, "sites": [["Sr", "4i", 0, 0, 0.3119], ["La", "2a", 0, 0, 0], ["F", "4h", 0, 0.164, 0.5], ["F", "4j", 0.5, 0, 0.1148], ["F", "8l", 0, 0.2655, 0.1575]], "relaxed_in": "r²SCAN", "starting_structure": "a calculated one from the Alexandria database"}, "ground_state": {"method": "r²SCAN", "program": "dft", "energy_above_hull_meV_per_atom": 57}, "notes_on_the_results": {"notes": ["By their coarse meshes of k-points, the list's energies can be several meV off.", "The magnetic order is undecided, since the lowest states are too close to rank with confidence. One of them has opposed spins and no net moment, and the values are for another.", "This is the lowest state found from 11 collinear starts. The list's distances and energies, per magnetic atom, are from rougher runs with fewer k-points, on the structure relaxed from parallel spins. With the full k-points, and relaxed only where that promised a gain, the best other state lies within 0.1 meV per magnetic atom of it. In the rougher runs, an opposed order at +1.3 meV per magnetic atom has a gap in r²SCAN that is 0.18 eV wider than parallel spins'. The list leaves out further states, from +1.3 up. The atoms that count as magnetic here are 1/4 of the F."]}}